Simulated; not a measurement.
{"formula": "ZrZnPN", "space_group": "R-3m", "property": "refractive index and optical absorption", "method": {"name": "r²SCAN by independent particles, moved to HSE06's gap, without excitons, local fields, phonons or spin–orbit coupling", "program": "dft", "known_error": "In our tests on 54 crystals with direct gaps over 1.2 eV, it missed the refractive index measured below the gap by 3% on average, while Abbe numbers were about a quarter too high, and absorption near the edge was often only half the measured."}, "notes": ["Coordinates of k are in the reciprocal axes of the conventional cell."], "caution": "Some of these results are doubtful; see the notes after them.", "values": {"refractive_index_at_long_wavelengths": 3.33, "electronic_permittivity": 11.1, "refractive_index_at_589_nm": 3.81, "refractive_index_at_589_nm_by_polarisation": {"across c": 3.72, "along c": 3.99}, "birefringence_at_long_wavelengths": 0.198, "birefringence_at_589_nm": 0.264, "abbe_number": null, "onset_of_direct_absorption_at_1_per_μm_eV": 1.81, "onset_above_band_gap_eV": 1.21, "onset_of_direct_absorption_at_10_per_μm_eV": 2.5, "direct_absorption_at_589_nm_per_μm": 5.5, "efficiency_of_an_ideal_solar_cell_0.5_μm_thick_by_direct_absorption_percent": 5.5}, "structure": {"cell": {"a": 3.751, "c": 29.814}, "sites": [["Zr", "6c", 0, 0, 0.1243], ["Zn", "6c", 0, 0, 0.3044], ["P", "6c", 0, 0, 0.3906], ["N", "6c", 0, 0, 0.1954]], "relaxed_in": "r²SCAN", "starting_structure": "a calculated one from the Alexandria database"}, "ground_state": {"method": "r²SCAN", "program": "dft", "energy_above_hull_meV_per_atom": 25, "magnetic_order": "none"}, "notes_on_the_results": {"notes": ["Every transition is moved up by 0.49 eV, which makes the least direct gap 1.74 eV, as in HSE06. The band gap in HSE06 is 0.61 eV, and without phonons nothing is absorbed between the two.", "The transition across r²SCAN's least direct gap, at the zone-boundary point k = (0, 0, 1.5), is forbidden or nearly so: its Kane energy 2|p|²/m is under 0.01 eV. The first transition at that point whose mean Kane energy is 1 eV or more lies 0.72 eV higher.", "Some polarisation reaches 1 per μm at 1.79 eV, and at 2.03 eV all of them do, a spread of 0.24 eV. By axis, it is first reached at 1.79 eV across c and 2.03 eV along c.", "Up to 9 eV, the mean ε₂, smoothed by 0.1 eV, has a peak of 20 at 4.6 eV.", "Light of 589 nm lies above the direct gap, so the index there is the real part of a complex one, which we haven't tested and which can change fast with the wavelength. The mean index rises by 0.2630 from 656 to 486 nm, for an Abbe number of 10.7, which doesn't count, since the crystal absorbs at or near those wavelengths.", "Sunlight (AM1.5G) offers 62.0 mA/cm² above the band gap of 0.61 eV, of which a film 500 nm thick on a mirror, with no reflection at its front, absorbs 19.5 by direct transitions. With only the radiative loss of a perfect absorber with that gap, a film's efficiency would be 5.5%. With so indirect a gap a real film also absorbs with a phonon's help, as silicon does, and could be far more efficient.", "The onsets share the error of HSE06's gap. In our tests on 27 semiconductors to which it gave under 1 eV, HSE06 missed the measured gap by 0.2 eV on average.", "The remaining notes are on the crystal's structure and ground state.", "In r²SCAN, a gap as narrow as this crystal's is often half the real one, or less."]}, "run_times": {"this_property": ["HSE06 single point with band energies (8 atoms, 128 k-points, bands at 1 k-point): 14 s on 16 vCPUs (Intel Xeon).", "r²SCAN single point with independent-particle optics (8 atoms, 338 k-points, 169-point k-mesh for the optics, 70 bands, k·p interpolation between the k-points): 34 s on 4 vCPUs (Intel Xeon).", "r²SCAN single point with independent-particle optics (8 atoms, 338 k-points, 1 k-point for the optics, 22 empty bands): 17 s on 4 vCPUs (Intel Xeon).", "Together these used 7.1 vCPU-minutes."]}}